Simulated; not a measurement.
{"material": "amorphous Al₀.₇Nb₀.₃O₁.₈ on monolayer WS₂", "family": "amorphous insulators on monolayer channels", "design": {"channel": "WS2", "host": "Al", "guest": "Nb", "share": 0.3, "nitrogen": 0}, "what": "one cell of amorphous Al₀.₇Nb₀.₃O₁.₈", "formula": "Al28Nb12O72", "method": "Quenched from the melt with the learned potential PET-MAD, which also gave the vibrations, and relaxed with its cell in r²SCAN (our DFT code). The gap with vibrations is from one snapshot, so its difference from the gap at rest is noisy. A gap is at Γ. It passes over one filled level for every 20 anions, and up to as many empty ones that are spread over fewer than ten atoms. Our DFT code is version 0.2.0, and VASP is version 6.6.1, in our patched build r10. PET-MAD gives forces in two ways, as the gradient of its energy and by a quicker direct prediction, which needn't agree with it. This cell was quenched with the gradient, and the glasses in the method's own check against measurements with the direct forces. The optical permittivity is from r²SCAN in VASP.", "check_against_measurements": {"summary": "This method failed its check, against 20 barriers for holes by photoemission on MoS₂ and WS₂ of one or more layers. A change of insulator was 1.31 eV off (root mean square), where 0.5 was allowed and predicting no change gives 1.28. The values were 1.0 eV off, and the worst, one each of TiO₂ and ZnO, 2.5 eV. Three changes of channel on silica were 0.95 eV off, against 0.57. Six conduction edges by internal photoemission were from 0.4 eV too low to 1.4 eV too high. These figures are from before hydrogen was tethered to the anions in the melt. The channel's gap, which the barrier for electrons subtracts, is unchecked, as are the density, the permittivity and the bonds.", "properties": {}}, "caveats": ["By our own rule, a cell is partly crystallised if its cations' strongest Bragg peak is over half a perfect crystal's. Glassy ones have 0.15 to 0.4 of it, and some lie between.", "The hybrid's gaps of these glasses can miss those of real films by about 2 eV either way. Silica's is 9.9 eV against a measured 8.9 (Afanas'ev and Stesmans, 2000)."], "quench_ps": 13.8, "partly_crystallised": false, "density_g_cm3": 3.219, "optical_permittivity_zz": 2.971, "gap_ev": {"r2scan": 4.157, "hse06": 5.298, "dielectric_dependent_pbe0": 6.927, "dielectric_dependent_pbe0_with_vibrations": 6.601}, "cations": {"Al": {"anions_around": 4.357, "median_bond_angstrom": 1.799}, "Nb": {"anions_around": 5.167, "median_bond_angstrom": 1.918}}, "largest_force_left_ev_angstrom": 0.042, "structure_from_learned_potential": {"lattice_angstrom": [[11.597, 0.0, 0.0], [0.0, 11.597, 0.0], [0.0, 0.0, 11.597]], "sites_fractional": [["O", 0.1792, 0.3925, 0.1384], ["O", 0.7991, 0.9418, 0.7295], ["O", 0.5291, 0.3615, 0.6403], ["O", 0.2239, 0.983, 0.3102], ["Al", 0.0865, 0.9763, 0.3965], ["Al", 0.5641, 0.7404, 0.1861], ["Al", 0.9901, 0.0259, 0.1349], ["Al", 0.1621, 0.4574, 0.9879], ["O", 0.5355, 0.4897, 0.9544], ["O", 0.9345, 0.1582, 0.6605], ["O", 0.7003, 0.6937, 0.1158], ["Al", 0.5018, 0.9926, 0.0988], ["O", 0.8597, 0.771, 0.9207], ["O", 0.9217, 0.7533, 0.655], ["O", 0.7527, 0.0719, 0.2826], ["Nb", 0.8987, 0.4606, 0.8422], ["Al", 0.7873, 0.4955, 0.4248], ["O", 0.3951, 0.3502, 0.1181], ["O", 0.4447, 0.9572, 0.964], ["Al", 0.8914, 0.8336, 0.7834], ["O", 0.0401, 0.6298, 0.5287], ["Al", 0.022, 0.2449, 0.4198], ["O", 0.8792, 0.2405, 0.4611], ["Al", 0.8033, 0.4028, 0.1809], ["O", 0.294, 0.4336, 0.9097], ["O", 0.1975, 0.4873, 0.6358], ["Al", 0.8144, 0.6754, 0.2178], ["O", 0.9269, 0.3866, 0.0943], ["O", 0.2704, 0.2288, 0.3086], ["O", 0.7635, 0.2818, 0.2722], ["O", 0.2375, 0.4725, 0.3495], ["O", 0.8774, 0.4479, 0.5375], ["O", 0.7955, 0.7989, 0.3202], ["Al", 0.6991, 0.7337, 0.4213], ["O", 0.2064, 0.5993, 0.0392], ["O", 0.1142, 0.1241, 0.1469], ["O", 0.0001, 0.9381, 0.5304], ["O", 0.3172, 0.105, 0.5433], ["O", 0.7059, 0.3346, 0.0794], ["Al", 0.1215, 0.3575, 0.663], ["Nb", 0.613, 0.2649, 0.7289], ["Nb", 0.5264, 0.3497, 0.4553], ["O", 0.2216, 0.8234, 0.9102], ["Nb", 0.0732, 0.7774, 0.5736], ["O", 0.3473, 0.3251, 0.512], ["O", 0.5383, 0.1232, 0.7049], ["O", 0.3758, 0.6888, 0.8776], ["O", 0.472, 0.9199, 0.5372], ["Nb", 0.4647, 0.7356, 0.5176], ["O", 0.3702, 0.7732, 0.3918], ["Nb", 0.2924, 0.7269, 0.0327], ["Al", 0.1966, 0.2111, 0.8702], ["Nb", 0.0499, 0.2886, 0.1278], ["O", 0.9349, 0.7032, 0.1389], ["O", 0.0185, 0.9133, 0.7916], ["O", 0.4483, 0.383, 0.3236], ["O", 0.5465, 0.8872, 0.1891], ["Al", 0.3066, 0.3717, 0.2496], ["Al", 0.8287, 0.9377, 0.271], ["O", 0.9006, 0.1518, 0.0946], ["Nb", 0.2854, 0.4752, 0.5014], ["Al", 0.6713, 0.407, 0.9462], ["O", 0.7724, 0.0435, 0.5], ["Al", 0.3118, 0.7884, 0.7739], ["O", 0.1384, 0.8254, 0.4203], ["O", 0.8088, 0.5253, 0.2715], ["O", 0.1213, 0.316, 0.5124], ["Nb", 0.7435, 0.1722, 0.1423], ["O", 0.418, 0.5639, 0.5066], ["O", 0.6485, 0.4473, 0.4414], ["O", 0.1948, 0.0615, 0.9127], ["Al", 0.9251, 0.8213, 0.0517], ["Al", 0.3396, 0.0606, 0.9685], ["O", 0.7801, 0.5249, 0.9609], ["O", 0.8478, 0.9343, 0.1209], ["Al", 0.506, 0.6411, 0.9355], ["O", 0.1102, 0.2961, 0.9614], ["O", 0.457, 0.6851, 0.0808], ["O", 0.6275, 0.7019, 0.8845], ["Al", 0.258, 0.8352, 0.3191], ["Al", 0.75, 0.1698, 0.4075], ["Nb", 0.8786, 0.0198, 0.6149], ["Al", 0.2396, 0.2095, 0.4666], ["Al", 0.1157, 0.9327, 0.9004], ["Al", 0.2499, 0.1023, 0.2231], ["O", 0.6208, 0.7595, 0.5436], ["O", 0.6024, 0.2122, 0.4325], ["O", 0.2594, 0.7953, 0.1728], ["O", 0.8009, 0.6367, 0.477], ["Al", 0.899, 0.6028, 0.5916], ["O", 0.3396, 0.9407, 0.7437], ["O", 0.9759, 0.3676, 0.7173], ["Al", 0.7444, 0.6753, 0.967], ["O", 0.0423, 0.9194, 0.034], ["O", 0.5647, 0.2931, 0.8917], ["O", 0.037, 0.5032, 0.9082], ["O", 0.6157, 0.0998, 0.0872], ["Al", 0.879, 0.3029, 0.6076], ["O", 0.3483, 0.2075, 0.919], ["O", 0.1075, 0.1223, 0.4336], ["O", 0.1928, 0.2499, 0.7311], ["O", 0.4035, 0.7371, 0.6595], ["Nb", 0.4187, 0.025, 0.6348], ["O", 0.1862, 0.7675, 0.6791], ["O", 0.9768, 0.9818, 0.2874], ["Nb", 0.4184, 0.3565, 0.9659], ["O", 0.8604, 0.5679, 0.7379], ["O", 0.361, 0.0741, 0.1244], ["O", 0.5941, 0.6864, 0.3251], ["O", 0.7607, 0.3513, 0.8323], ["O", 0.0199, 0.2995, 0.283], ["O", 0.7368, 0.2572, 0.6321]]}, "structure_after_r2scan": {"lattice_angstrom": [[11.522, -0.125, -0.207], [-0.125, 11.752, 0.146], [-0.207, 0.146, 11.522]], "sites_fractional": [["O", 0.177, 0.3943, 0.1283], ["O", 0.7937, 0.9363, 0.7216], ["O", 0.5352, 0.3596, 0.6363], ["O", 0.2241, 0.9895, 0.3196], ["Al", 0.0844, 0.9818, 0.3982], ["Al", 0.5804, 0.7409, 0.1722], ["Al", 0.9867, 0.0269, 0.1292], ["Al", 0.1759, 0.4904, 0.0021], ["O", 0.5304, 0.4901, 0.96], ["O", 0.9387, 0.1578, 0.6634], ["O", 0.7065, 0.7043, 0.0935], ["Al", 0.4943, 0.9861, 0.1199], ["O", 0.8604, 0.7686, 0.9163], ["O", 0.9178, 0.7483, 0.6537], ["O", 0.7498, 0.0704, 0.279], ["Nb", 0.9055, 0.4507, 0.8514], ["Al", 0.794, 0.4914, 0.4213], ["O", 0.3932, 0.3478, 0.12], ["O", 0.4124, 0.9331, 0.9969], ["Al", 0.887, 0.8302, 0.7772], ["O", 0.0393, 0.6314, 0.531], ["Al", 0.0215, 0.2479, 0.4134], ["O", 0.8804, 0.2466, 0.4598], ["Al", 0.8087, 0.3954, 0.1782], ["O", 0.2869, 0.438, 0.9146], ["O", 0.2017, 0.4869, 0.6326], ["Al", 0.8005, 0.6711, 0.2204], ["O", 0.9205, 0.3822, 0.0776], ["O", 0.2695, 0.232, 0.3115], ["O", 0.766, 0.2738, 0.2676], ["O", 0.2372, 0.4714, 0.3447], ["O", 0.8842, 0.4465, 0.5404], ["O", 0.8034, 0.8076, 0.3298], ["Al", 0.7076, 0.7292, 0.4172], ["O", 0.2224, 0.6218, 0.0534], ["O", 0.1143, 0.1231, 0.1444], ["O", 0.9999, 0.9394, 0.5296], ["O", 0.3206, 0.1075, 0.5474], ["O", 0.701, 0.3301, 0.0783], ["Al", 0.1251, 0.3588, 0.6633], ["Nb", 0.6192, 0.2663, 0.732], ["Nb", 0.5317, 0.3433, 0.4543], ["O", 0.2133, 0.8244, 0.9059], ["Nb", 0.0674, 0.7789, 0.5699], ["O", 0.3507, 0.3271, 0.5126], ["O", 0.5449, 0.1223, 0.712], ["O", 0.371, 0.6957, 0.8804], ["O", 0.4737, 0.9215, 0.5449], ["Nb", 0.457, 0.7423, 0.5274], ["O", 0.3668, 0.7778, 0.3945], ["Nb", 0.3061, 0.7543, 0.0353], ["Al", 0.1903, 0.2023, 0.8689], ["Nb", 0.0459, 0.2861, 0.1114], ["O", 0.9278, 0.7082, 0.1521], ["O", 0.0115, 0.9183, 0.7817], ["O", 0.4491, 0.3894, 0.3246], ["O", 0.5556, 0.8805, 0.2026], ["Al", 0.3058, 0.373, 0.2498], ["Al", 0.8276, 0.9402, 0.2689], ["O", 0.8939, 0.1507, 0.0899], ["Nb", 0.2875, 0.4743, 0.4991], ["Al", 0.6663, 0.4084, 0.9452], ["O", 0.779, 0.0506, 0.5], ["Al", 0.3078, 0.7941, 0.7756], ["O", 0.1324, 0.8287, 0.4182], ["O", 0.8164, 0.5149, 0.2673], ["O", 0.123, 0.3177, 0.511], ["Nb", 0.7373, 0.1682, 0.1367], ["O", 0.4141, 0.5739, 0.5093], ["O", 0.6556, 0.4395, 0.4409], ["O", 0.1914, 0.0547, 0.9113], ["Al", 0.9146, 0.8202, 0.0559], ["Al", 0.33, 0.057, 0.9836], ["O", 0.7787, 0.5229, 0.9561], ["O", 0.8417, 0.9354, 0.1175], ["Al", 0.5021, 0.6395, 0.9315], ["O", 0.0885, 0.2646, 0.9543], ["O", 0.4662, 0.692, 0.0762], ["O", 0.6225, 0.6903, 0.866], ["Al", 0.253, 0.8432, 0.3225], ["Al", 0.752, 0.1713, 0.4009], ["Nb", 0.8844, 0.0196, 0.6179], ["Al", 0.2398, 0.212, 0.4712], ["Al", 0.1069, 0.93, 0.8984], ["Al", 0.2476, 0.1074, 0.2288], ["O", 0.6164, 0.7524, 0.5264], ["O", 0.603, 0.2083, 0.4261], ["O", 0.2665, 0.8153, 0.1747], ["O", 0.8024, 0.6292, 0.4774], ["Al", 0.9017, 0.5965, 0.5956], ["O", 0.3476, 0.9438, 0.7511], ["O", 0.9813, 0.3649, 0.7245], ["Al", 0.7439, 0.6702, 0.9503], ["O", 0.0335, 0.9194, 0.0309], ["O", 0.5555, 0.301, 0.8877], ["O", 0.045, 0.502, 0.9191], ["O", 0.6052, 0.0922, 0.0847], ["Al", 0.8844, 0.3011, 0.6084], ["O", 0.3422, 0.203, 0.9304], ["O", 0.1054, 0.1259, 0.4368], ["O", 0.1996, 0.2527, 0.7321], ["O", 0.404, 0.7425, 0.6708], ["Nb", 0.4241, 0.0265, 0.6396], ["O", 0.1838, 0.7746, 0.6771], ["O", 0.9762, 0.988, 0.2836], ["Nb", 0.4119, 0.3558, 0.967], ["O", 0.8694, 0.5581, 0.7436], ["O", 0.3632, 0.0766, 0.1384], ["O", 0.6444, 0.666, 0.293], ["O", 0.7587, 0.3477, 0.8383], ["O", 0.0173, 0.2922, 0.2708], ["O", 0.7414, 0.2598, 0.6373]]}, "run_times": ["r²SCAN and HSE06 on the channel in our DFT code, 2 runs (3 to 12 atoms): 22 to 28 s each on 16 vCPUs (AMD EPYC, Intel Xeon).", "melt and quench of the film with PET-MAD, 16 runs (135 atoms): 810 to 2,739 s each on 4 vCPUs (AMD EPYC, Intel Xeon).", "relaxation of the sheet on the film with PET-MAD and D3, 16 runs (171 atoms): 274 to 690 s each on 4 vCPUs (AMD EPYC, Intel Xeon).", "r²SCAN+rVV10 relaxation of the stack in our DFT code, 16 runs (171 atoms): 51 to 318 s each on 16 vCPUs (AMD EPYC, Intel Xeon).", "melt, quench and vibrations of the glass with PET-MAD, on its energy's gradient, 6 runs (112 atoms): 5,863 to 6,122 s each on 4 vCPUs (AMD EPYC).", "r²SCAN relaxation of the glass in our DFT code, 6 runs (112 atoms): 132 to 457 s each on 16 vCPUs (AMD EPYC).", "levels of the glass in our DFT code, once with HSE06 and twice with dielectric-dependent PBE0, 6 runs (112 atoms): 163 to 801 s each on 16 vCPUs (AMD EPYC, Intel Xeon)."]}